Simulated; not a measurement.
{"formula": "CuFeSe2", "space_group": "P-42m", "property": "relaxed structure and ground state", "method": {"name": "BLYP", "program": "dft", "in_general": "The crystal is relaxed with density functional theory in a plane-wave PAW code, using BLYP, a GGA functional, with spin. DFT starts from a learned potential's guess (PET-MAD or PET-OMat) where that lies near the starting structure, and from the starting structure too where the guess goes far. A few collinear magnetic orders are tried wherever a moment survives, and the relaxation keeps the starting symmetry unless such an order lowers it. All this is at 0 K, for perfectly ordered crystals, without zero-point energy, spin–orbit coupling, a Hubbard U or long-range dispersion forces.", "caveats": ["The ground state's runs didn't search the filling of the open d or f shell, so a state of lower energy, perhaps with a gap, may have been missed.", "X-rays barely tell Cu from Fe. Here Fe is on two sites in equal numbers, as Mössbauer spectra show. The structure was published in P-42c, but lies within 0.1 Å of one in P-42m with half the cell."]}, "caution": "Some of these results are doubtful; see the notes after them.", "structure": {"cell": {"a": 5.782, "c": 5.644}, "sites": [["Cu", "2e", 0.5, 0, 0], ["Fe", "1a", 0, 0, 0], ["Fe", "1c", 0, 0, 0.5], ["Se", "4n", 0.2393, 0.2393, 0.2526]], "relaxed_in": "BLYP", "starting_structure": "a guess, made by exchanging Cu and Fe in an entry of the Crystallography Open Database", "before_relaxation": {"space_group": "P-42c", "cell": {"a": 5.53, "c": 11.049}, "sites": [["Fe", "2a", 0, 0, 0.25], ["Fe", "2e", 0, 0, 0], ["Cu", "4m", 0, 0.5, 0.0001], ["Se", "8n", 0.2487, 0.2597, 0.1254]]}}, "values": {"volume_Å3_per_atom": 23.58, "density_g_per_cm3": 4.88, "formation_energy_eV_per_atom": -0.337, "band_gap_eV": 0.06, "least_direct_gap_eV": 0.41, "magnetic_order": "antiferromagnetic", "net_spin_moment_μB_per_formula_unit": 0.0, "largest_atomic_spin_moment_μB": 2.89}, "notes_on_the_results": {"notes": ["Relaxed CuFeSe₂: space group P-42m, 8 atoms in the primitive cell, 23.58 Å³ per atom, 4.88 g/cm³", "The crystal began in space group P-42c with 16 atoms in the primitive cell, and ended within 0.03 Å of this higher symmetry.", "Neighbours: Cu has 4 Se at 2.49 Å and 2 Fe at 2.89 Å [CuSe₄ tetrahedron, angles 106 to 113°]. Fe1 has 4 Se at 2.42 Å, 2 Fe at 2.82 Å and 4 Cu at 2.89 Å [FeSe₄ tetrahedron]. Fe2 has 4 Se at 2.40 Å and 2 Fe at 2.82 Å [FeSe₄ tetrahedron]. Se has 2 Fe at 2.40 and 2.42 Å and 2 Cu at 2.49 Å.", "DFT ends in this structure both from the starting structure and from a learned potential's guess.", "Formation energy: −0.337 eV per atom, from fcc Cu (space group Fm-3m), ferromagnetic bcc Fe (space group Im-3m) and trigonal Se (space group P3_121).", "Magnetism: undecided, since the states that were compared may fill their orbitals differently. The results here are for the one that ends lowest, which is antiferromagnetic, with no net moment. Spins are opposed in all of the Fe1–Fe2 pairs at 2.82 Å. The spins form alternating (102) layers, 2.5 Å apart. The moments within atomic spheres, whose radii are about 0.4 of each atom's shortest bond and so grow with it, are Fe2 ±2.89; Fe1 ±2.81; Cu ±0.04 and 0.00 μB.", "This is the lowest state found from 12 collinear starts. On the structure relaxed from parallel spins, rougher runs with fewer k-points give the states these energies in meV per Fe, by the share of pairs that are opposed: this order (all of Fe1–Fe2 at 2.84 Å, none of Fe2–Fe2 at 5.69 Å and half at 5.79 Å), −310; all of Fe1–Fe2 at 2.84 Å, none of Fe2–Fe2 at 5.69 Å and all at 5.79 Å, −309; all of Fe1–Fe2 at 2.84 Å, none of Fe2–Fe2 at 5.69 Å and none at 5.79 Å, −305; parallel, 0. With each relaxed and with the full k-points, this state lies 317 meV per Fe below parallel spins. The list leaves out further states, from −140 up.", "This order drops a symmetry axis through the Fe ions, whose partly filled d level can then take a filling of its orbitals that parallel spins may have missed. So its difference from parallel spins may not be a coupling of the spins and isn't counted as one, and the order is in doubt.", "Band gap (BLYP): 0.06 eV, indirect. The least direct gap is 0.41 eV. That is in the zone of the magnetic cell, which is twice as large as the crystal's primitive cell and folds its bands."], "on_the_method": {"caveats": ["This order drops a symmetry axis through the Fe ions, whose partly filled d level can then take a filling of its orbitals that parallel spins may have missed. So its difference from parallel spins may not be a coupling of the spins and isn't counted as one, and the order is in doubt."]}}, "run_times": {"this_calculation": ["The learned potential PET-OMat, first guess at the structure, which DFT may not use (16 atoms): 8 s on 4 vCPUs (Intel Xeon).", "BLYP single point, 11 runs (16 atoms): from 14 s (100 k-points, light settings) to 2.2 min (216 k-points, spin-polarised) on 4 vCPUs (AMD EPYC), summing to 11 min.", "BLYP single point, 10 runs (spin-polarised): from 23 s to 1.8 min (both of those: 32 atoms, 54 k-points, light settings) on 16 vCPUs, summing to 8.2 min.", "BLYP relaxation, 6 runs: from 33 s (16 atoms, 100 k-points, spin-polarised, 6 steps) to 2.4 min (32 atoms, 36 k-points, spin-polarised, 6 steps) on 16 vCPUs, summing to 7.5 min.", "BLYP single point with band energies, 2 runs (16 atoms, 216 k-points, spin-polarised): 33 s (bands at 8 k-points) and 4.5 min (bands at 107 k-points) on 16 vCPUs.", "Together these used 6.3 vCPU-hours."]}}